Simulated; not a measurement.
{"formula": "AuAsOS", "space_group": "P2_1", "property": "point defect", "of": {"defect": "S on O's site", "site": ["O", "2a", 0.2971, 0.6286, 0.6151]}, "method": {"name": "r²SCAN supercell at one k-point, searched from several starting structures in PBEsol, corrected for its size, and set against HSE06's band edges", "program": "VASP 6.6.1, with our DFT code for the band edges and the permittivity, and pydefect 0.10.1 for the correction"}, "notes": ["The band edges are HSE06's, by our DFT code, 2.9 eV apart. Aligned by the mean electrostatic potential, HSE06's valence-band top lies 0.32 eV below r²SCAN's, and its conduction-band bottom 0.25 eV above r²SCAN's, whose gap is 2.29 eV with the supercell's settings. These values leave out spin–orbit coupling, which narrows the ground state's gap by 0.14 eV. Unless it is said below, a deep level stays put while those edges move, so its depth changes by that edge's shift.", "An electron that might trap itself beside it wasn't sought. Only the nearest neighbours are listed, so longer bonds may be left out.", "The remaining notes are on the crystal's structure and ground state.", "In our tests on compounds of Rh, Ir, Pd, Pt or Au with oxygen or a halogen, the gap in r²SCAN was typically 30 to 50% narrower than HSE06's, which may itself be too wide.", "With spin–orbit coupling a gap in r²SCAN is usually too narrow, so it needn't be nearer the real one than the gap without."], "caution": "Some of these results are doubtful; see the notes after them.", "values": {"stable_charges": null, "transition_levels": null, "formation_energy_with_fermi_level_at_valence_band_top_eV": null, "formation_energy_with_fermi_level_in_mid_gap_eV": null}, "structure": {"cell": {"a": 6.607, "b": 4.559, "c": 12.325, "beta": 98.16}, "sites": [["Au", "2a", 0.0544, 0, 0.1866], ["Au", "2a", 0.3406, 0.2102, -0.0003], ["As", "2a", 0.0335, 0.7502, 0.5926], ["As", "2a", 0.452, 0.3899, 0.7046], ["O", "2a", 0.0804, -0.077, 0.466], ["O", "2a", 0.2971, 0.6286, 0.6151], ["S", "2a", 0.2229, 0.2003, 0.8141], ["S", "2a", 0.3598, 0.2465, 0.1874]], "relaxed_in": "r²SCAN", "starting_structure": "a calculated one from the Open Quantum Materials Database"}, "ground_state": {"method": "r²SCAN", "program": "our DFT code", "energy_above_hull_meV_per_atom": 65, "magnetic_order": "none"}, "notes_on_the_results": {"notes": ["Charges from +2 to −2 were calculated, in a supercell of 64 atoms whose images lie 11.3 Å apart. There, at one mean-value k-point, away from Γ, VASP relaxed 20 defect structures with PBEsol, and then, with r²SCAN, the best at each charge that the defect held. A relaxation stops, often at its first step in the second functional, once it is predicted to gain under 4 meV more in the first or 8 meV in the second, and that gain is counted. One that runs out of steps may have up to 50 meV left. The size correction (after Kumagai and Oba) uses a static permittivity of 6.1 to 8.6 by axis. Of two sites it is on the one that is lowest at a charge of 0, by 0.16 eV in PBEsol. Its other charges were started only there, and on another site its levels may differ.", "The defect's levels aren't settled, since at a charge of −2 the whole cell rearranged. Started from the same rearrangement, the perfect supercell gains nothing that matters in PBEsol, so the rearrangement is the defect's own, and reaches too far for this cell.", "The study goes on without counting those runs of the defect, so none of the numbers below is settled. As the Fermi level rises through the gap, the defect's charge goes from 0 to −1, then −2. (0/−1) lies 2.52 eV above the valence-band top and 0.35 eV below the conduction-band bottom. (−1/−2) lies 2.62 eV above the valence-band top and 0.25 eV below the conduction-band bottom.", "At a charge of 0, it has 2 As at 2.24 to 2.33 Å, where O had 2 As at 1.77 to 1.81 Å, and lies 0.7 Å off the site. At a charge of −1, with one unpaired electron and 57% of the atoms' spin on one As, it has 2 As at 2.26 to 2.30 Å, where O had 2 As at 1.77 to 1.81 Å, and lies 0.5 Å off the site, and one S atom has moved 0.9 Å away from the defect's site. At a charge of −2, it has 2 As at 2.22 to 2.31 Å, where O had 2 As at 1.77 to 1.81 Å, and lies 1.2 Å off the site, and one O atom has moved 1.3 Å off its site.", "Formation energy, not settled: 0.09 eV with the Fermi level in mid-gap (0.09 eV at the valence-band top and −0.51 eV at the conduction-band bottom), under the conditions of growth that favour the defect most, with chemical potentials, counted from the elements at 0 K, of −0.12 eV for S and −1.95 eV for O, in equilibrium with solid As₂O₃ from the Materials Project and solid As₂S₃ from the Materials Project. Under the conditions that favour it least, it costs 0.05 eV more. Where the energy is below zero, the defect would form until it had moved the Fermi level. These energies put the crystal 65 meV per atom above its competing phases of other formulas, so it is taken as level with them, which narrows the chemical potentials' range or fixes them.", "At a charge of −1 the defect can capture a hole from the valence-band top, which frees 2.52 eV. Its luminescence isn't settled, since its levels aren't, so these numbers are only for information. The atoms then move, by 16.3 amu^½ Å in mass-weighted distance, and give 1.02 eV to phonons, so the emission peaks at 1.50 eV. Of that relaxation, 0.07 eV is the correction for the cell's size, mostly for the ions' polarisation beyond it. The motion and its forces are only those within the cell. By the forces that set off that motion, the phonons' mean energy is 18 meV, and so the Huang–Rhys factor is 57. That makes the band 0.32 eV wide at half its height in the cold, and 0.55 eV at 300 K. The two states' parabolas cross 0.55 eV up, which is the classical barrier to capture without light. Any error in HSE06's gap passes into these energies.", "At a charge of −2 at least one starting structure didn't settle, or rearranged the whole cell, and is left out. That near the conduction-band bottom, and at so high a charge, (−1/−2) may not lie in the gap at all, given the error of the correction for the cell's size.", "These further numbers aren't settled. Another state at a charge of −2 isn't counted, since the whole cell rearranged. If it is counted, then by r²SCAN's own states, at 0, −1 and −2, (0/−2) lies 0.63 eV below the conduction-band bottom.", "The remaining notes are on the crystal's structure and ground state.", "The crystal's relaxation moved far from the starting structure."], "on_the_method": {"known_error": "This sort of defect wasn't checked systematically, but donors' levels deeper than 0.1 eV were 0.4 eV from measured ones on average, and anion vacancies' 0.6 eV; formation energies were 0.5 eV off for Schottky and Frenkel pairs, nearly all in halides, and a like calculation of neutral oxygen vacancies was 0.8 eV off."}}, "run_times": {"this_property": ["Our DFT code, r²SCAN single point (16 atoms, 32 k-points): 29 s on 4 vCPUs (Intel Xeon).", "Our DFT code, HSE06 single point with band energies (16 atoms, 32 k-points, bands at 6 k-points): 2.5 min on 16 vCPUs (AMD EPYC).", "Our DFT code, r²SCAN single point with band energies (16 atoms, 70 k-points, bands at 4 k-points): 69 s on 4 vCPUs (Intel Xeon).", "Our DFT code, r²SCAN DFPT Γ-point phonons, permittivity and Born charges with their ground state (16 atoms, 40 k-points, further k-points of its own for the field's response): 53 s on 16 vCPUs (AMD EPYC).", "pydefect, finite-size charge corrections, 19 runs: 2 to 4 s each on 4 vCPUs, summing to 46 s.", "Its runs, timed or not, include those on the perfect crystal, and any on an element, but not those behind its hull of competing phases."]}}